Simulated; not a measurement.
{"formula": "Ba2NiMoO6", "space_group": "Fm-3m", "property": "vacancy", "of": {"defect": "O vacancy", "charge": 0}, "method": {"name": "r²SCAN+U (U = 2.4 eV on Ni and 2.7 eV on Mo) supercell, relaxed in a fixed cell", "program": "dft", "known_error": ""}, "notes": ["It is in an antiferromagnetic supercell of 80 atoms that repeats every 11.4 Å.", "With a U, the energy of elemental O has a shift that is fitted to measured formation enthalpies.", "In the compound the chemical potential of O is at most its element's, and wherever it is lower, the vacancy costs less by as much.", "Only the neutral defect was calculated, though in a crystal with a gap a charged one may cost less.", "The remaining notes are on the crystal's structure and ground state.", "In our tests on oxides of divalent Mn or Ni, the gap in r²SCAN with a U was mostly too narrow, by up to 1.8 eV.", "r²SCAN+U can choose the wrong magnetic order, or give one to a crystal that really has none."], "caution": "Some of these results are doubtful; see the notes after them.", "structure": {"cell": {"a": 8.068}, "sites": [["Ba", "8c", 0.25, 0.25, 0.25], ["Ni", "4a", 0, 0, 0], ["Mo", "4b", 0.5, 0.5, 0.5], ["O", "24e", 0.2613, 0, 0]], "relaxed_in": "r²SCAN+U (U = 2.4 eV on Ni and 2.7 eV on Mo)", "starting_structure": "a measured one from the Crystallography Open Database"}, "values": {"formation_energy_with_its_atom_put_in_its_element_eV": 4.77, "element_as": "O₂'s fitted energy", "change_of_net_moment_muB": 2.0}, "ground_state": {"method": "r²SCAN+U", "program": "dft", "energy_above_hull_meV_per_atom": 0, "magnetic_order": "antiferromagnetic"}, "notes_on_the_results": {"notes": ["Those differ slightly, which adds to the error of any difference between the runs, and can by itself fail a check.", "Relaxing moves the nearest atoms: 1 Mo by 0.25 Å outwards; 1 Ni by 0.18 Å outwards.", "The crystal's gap in r²SCAN+U is 2.76 eV, and the vacancy leaves 1.0 electrons in it, about 0.4 eV above the valence band, and 2.0 electrons in it, about 1.9 eV above the valence band. Further filled levels lie up to about 0.3 eV above the valence band.", "Taken as a simple anion's, the vacancy frees two electrons. A U can hold them on single atoms, so relaxations were started with them on chosen atoms, and with none chosen. In the lowest, they go mainly to 2 Mo at 4.6 Å from the empty site. The moment within those atoms' spheres is 0.5 μB, against 0.0 in the crystal. Of the four starts, two ended in that state. The start on 1 Mo at 1.9 Å ended with them on 1 Mo at 1.9 Å, 0.13 eV higher. The start on 1 Mo at 1.9 Å and 1 Mo at 4.6 Å ended with them on 1 Mo at 1.9 Å and 1 Ni at 2.1 Å, 0.08 eV higher. Other placements may be lower.", "A learned potential (PET-OMat) gave DFT its first guess, and found no other low minimum by pushing the atoms around this vacancy."]}, "run_times": {"this_property": ["The learned potential PET-OMat, relaxations of a supercell with a vacancy (79 atoms, 1 defect position): 47 s on 16 vCPUs (AMD EPYC).", "r²SCAN+U single point, with its SCF unconverged (79 atoms, 2×2×2 k-mesh, spin-polarised): 7.5 min on 16 vCPUs (AMD EPYC).", "r²SCAN+U single point (79 atoms, 2×2×2 k-mesh, spin-polarised): 17 min on 32 vCPUs (AMD EPYC).", "r²SCAN+U relaxation in a fixed cell, 5 runs (2×2×2 k-mesh, spin-polarised): from 83 s (80 atoms, 5 steps) to 10 min (79 atoms, 15 steps) on 16 vCPUs (AMD EPYC), summing to 30 min.", "r²SCAN+U single point, 2 runs (20 atoms, spin-polarised): 15 s (32 k-points) and 17 s (64 k-points) on 4 vCPUs (AMD EPYC).", "r²SCAN+U single point (79 atoms, 16 k-points, spin-polarised): 2.1 min on 16 vCPUs (AMD EPYC).", "Together these used 20 vCPU-hours.", "Its runs, timed or not, include those on the perfect crystal, but not any shared ones behind its element's energy."]}}